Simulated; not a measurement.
{"formula": "NH6PO4", "space_group": "I-42d", "property": "Pockels effect", "method": {"name": "r²SCAN perturbation theory for χ⁽²⁾, the Raman tensors, the Born charges and the vibrations at Γ, in a clamped cell at 0 K and at low optical frequency", "program": "The DFT code, with our own scripts for combining those by Veithen, Gonze and Ghosez's formula", "known_error": "In our tests of χ⁽²⁾, from which the electrons' part follows, on 17 crystals with gaps over 1.5 eV in r²SCAN, a main entry was typically 15% from the one measured with infrared light and at worst 3 times it, in NaNO₂, and small entries were far rougher."}, "notes": ["The electrons' response keeps r²SCAN's own gap, which is about 6.2 eV on its k-mesh, though a mesh can miss the band edges. The electrons' part of r doesn't rest on the vibrations, and is given for its own best directions.", "The groups that contain hydrogen are held in one orientation here. In a real crystal such groups often turn or are disordered, which can average their share of the effect away.", "The remaining notes are on the crystal's structure and ground state.", "The gap in r²SCAN is typically 20 to 30% too narrow, by our tests."], "structure": {"cell": {"a": 7.371, "c": 7.633}, "sites": [["N", "4a", 0, 0, 0], ["H", "8d", 0.3551, 0.25, 0.125], ["H", "16e", 0.0185, 0.6136, 0.3264], ["P", "4b", 0, 0, 0.5], ["O", "16e", 0.0881, 0.6493, 0.8632]], "relaxed_in": "r²SCAN", "starting_structure": "a calculated one from the Materials Project"}, "values": {"largest_r_pm_per_V": null, "largest_n3r_pm_per_V": null, "largest_n3r_over_the_permittivity_along_the_field_pm_per_V": null, "largest_electrons_part_pm_per_V": 0.54, "refractive_indices_for_light_polarised": {"across c": 1.546, "along c": 1.475}}, "measured": ["The measured refractive index is 1.48, for light polarised along c, by oil immersion, on grains (Swanson et al., NBS Circular 539, 1955).", "The measured refractive index is 1.529, for light polarised in the basal plane, by oil immersion, on grains (Swanson et al., NBS Circular 539, 1955).", "An index that is measured with visible or near-infrared light lies above its long-wavelength limit, and the more so the nearer the light is to the gap.", "Measured: refractive index 1.522 (single crystal, at 589 nm, in the basal plane).", "Measured: refractive index 1.5036 (at 1152.28 nm, in the basal plane).", "Measured: refractive index 1.4916 (at 404.656 nm, along c).", "Measured: refractive index 1.51 (single crystal, at 1060 nm, in the basal plane, 293 K).", "Measured: refractive index 1.48 (biphosphammite, at 589 nm, along c)."], "ground_state": {"method": "r²SCAN", "program": "dft", "energy_above_hull_meV_per_atom": 6, "magnetic_order": "none"}, "notes_on_the_results": {"notes": ["No r is given. A vibration at Γ is imaginary, at 744i cm⁻¹, so in r²SCAN the crystal would distort, unless zero-point motion or heat holds it. The ions' response is given only at a minimum. That vibration's kinetic energy is 71% H and 20% P. Moving the atoms along the vibration at 744i cm⁻¹ would lower the space group to Fdd2.", "The remaining notes are on the crystal's structure and ground state.", "The crystal lies 6 meV per atom above another structure of this formula, one from the Materials Project in space group Fdd2, made of separate H₂PO₄ and NH₄ groups."]}, "run_times": {"this_property": ["r²SCAN DFPT Raman tensors and χ⁽²⁾ with their ground state (24 atoms, 3×3×3 k-mesh, further k-points of its own for the field's response): 25 s on 16 vCPUs (AMD EPYC).", "r²SCAN DFPT Γ-point phonons, permittivity and Born charges with their ground state (24 atoms, 45 k-points, further k-points of its own for the field's response): 28 s on 16 vCPUs (AMD EPYC).", "Together these used 14 vCPU-minutes."]}}